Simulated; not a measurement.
{"formula": "Nb5Cr4Mn", "space_group": "P4/mmm", "property": "Bader charges", "method": {"name": "r²SCAN, with Bader's analysis of the density", "program": "our DFT code", "known_error": "In our tests on over 100 crystals, our DFT code's and VASP's mean charges of an element differed by 0.01 e in the median, and by about 0.3 e at most, in perchlorates, where our DFT code's match a calculation with all the electrons."}, "notes": ["Sites are numbered by element in the order of the structure's list, and are given only where an element's atoms differ by 0.05 e or more.", "A Bader charge is not an oxidation state: in a salt it's usually smaller, and in an alloy it also counts how the atoms share the space.", "Our own script averages the atoms' charges, and gives any maximum of the density on a bond between two like atoms of a non-metal or metalloid to those atoms.", "Electrons between the atoms, as in an electride, count as an atom's unless the density has a maximum there.", "The remaining notes are on the crystal's structure and ground state.", "r²SCAN puts the magnetic metals Cr, Fe and Co too low in energy beside many of their compounds, so one that has been made can seem unstable, most of all where that element is among its competing phases.", "r²SCAN can give a metal moments that are too large, or that the real one lacks, and can choose the wrong order."], "caution": "The crystal's structure or ground state is in some doubt; see the notes after the results.", "structure": {"cell": {"a": 3.09, "c": 15.498}, "sites": [["Nb", "1a", 0, 0, 0], ["Nb", "2g", 0, 0, 0.2014], ["Nb", "2g", 0, 0, 0.402], ["Cr", "2h", 0.5, 0.5, 0.1005], ["Cr", "2h", 0.5, 0.5, 0.3016], ["Mn", "1d", 0.5, 0.5, 0.5]], "relaxed_in": "r²SCAN", "starting_structure": "a guess, made by putting other elements into a known structure and scaling its cell"}, "values": {"mean_charges_e": {"Nb": 0.42, "Cr": -0.34, "Mn": -0.73}, "charges_of_unlike_sites_e": {"Nb1": 0.34, "Nb2": 0.35, "Nb3": 0.53}, "mean_basin_volumes_Å3": {"Nb": 15.5, "Cr": 13.9, "Mn": 14.6}}, "ground_state": {"method": "r²SCAN", "program": "our DFT code", "energy_above_hull_meV_per_atom": 143, "magnetic_order": "ferromagnetic", "kind_of_order_is_decided_in_this_method": false}, "notes_on_the_results": {"notes": ["The remaining notes are on the crystal's structure and ground state.", "The magnetic order is undecided, since the lowest states are too close to rank with confidence."]}, "run_times": {"this_property": ["Our DFT code, r²SCAN single point with Bader charges (10 atoms, 576 k-points, spin-polarised): 1.8 min on 4 vCPUs (AMD EPYC)."]}}